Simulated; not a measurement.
{"formula": "BiAuO2", "space_group": "P2_1/m", "property": "lattice thermal conductivity", "of": {"temperature_K": 300}, "method": {"name": "the phonons' Boltzmann equation with three-phonon, four-phonon and isotope scattering, and wave-like tunnelling between branches, on forces from r²SCAN+rVV10", "program": "The DFT code, phono3py 4.13 and FourPhonon 1.3, with our own scripts for the force constants", "known_error": "In our test of r²SCAN near 300 K on 44 crystals that are bonded in three dimensions, it lay typically 13% above single crystals' measured values and 50% above polycrystals', and one in ten was off by a factor of 2."}, "notes": ["The crystal is taken as perfectly ordered, and any mixing of its elements on one kind of site, as in a solid solution, would usually lower the conductivity, and greatly if their masses differ widely.", "The conductivity is a mean over directions, for the perfect lattice as it is at 0 K, whether or not that survives to this temperature.", "The force constants were fitted to the forces in 178 randomly displaced supercells, with Born charges found by perturbation theory with r²SCAN.", "The strongest bonds set the cubic forces' share, which says little of a loosely held atom.", "The carriers' medians are weighted by the heat that each mode carries, and that of the free path needn't be the product of the other two. These medians follow whichever modes still carry the heat, so more scattering can raise them.", "Branches are counted from the lowest at each wavevector.", "The phonons' mesh has 1,377 wavevectors, and a listed mode's share of the heat is that of all its equivalent wavevectors together. The modes nearest Γ also stand for the longer waves that the mesh misses, so their shares, and those of the lowest frequencies, depend on the mesh.", "Tunnelling between branches is in the conductivity, and is left out of the shares of the heat and of the medians.", "Wavevectors q are in the reciprocal axes of the conventional cell.", "The vibrations are calculated without spin–orbit coupling, which can shift them with such heavy atoms.", "The remaining notes are on the crystal's structure and ground state.", "In our tests on compounds of Rh, Ir, Pd, Pt or Au with oxygen or a halogen, the gap in r²SCAN+rVV10 was typically 30 to 50% narrower than HSE06's, which may itself be too wide.", "With spin–orbit coupling a gap in r²SCAN+rVV10 is usually too narrow, so it needn't be nearer the real one than the gap without."], "caution": "Some of these results are doubtful; see the notes after them.", "structure": {"cell": {"a": 6.397, "b": 3.587, "c": 6.65, "beta": 116.28}, "sites": [["Bi", "2e", 0.0769, 0.25, 0.2702], ["Au", "2e", 0.469, 0.25, 0.8116], ["O", "2e", 0.1179, 0.25, 0.6902], ["O", "2e", 0.8171, 0.25, 0.9183]], "relaxed_in": "r²SCAN+rVV10", "starting_structure": "a calculated one from the Materials Project"}, "values": {"conductivity_W_per_m_K": 5.0, "conductivity_by_axis_W_per_m_K": {"a": 6.2, "b": 5.4, "c": 3.8}, "principal_conductivities_W_per_m_K": [3.2, 5.4, 6.2], "isotopically_pure_conductivity_W_per_m_K": 5.0, "conductivity_in_100_nm_grains_W_per_m_K": 3.3, "conductivity_by_axis_within_one_100_nm_grain_W_per_m_K": {"a": 3.9, "b": 4.0, "c": 2.5}, "frequency_below_which_heat_is_carried_in_100_nm_grains_cm-1": {"50%": 46, "90%": 218}, "percent_of_heat_by_the_lowest_three_branches_in_100_nm_grains": 65, "lattice_thermal_diffusivity_mm2_per_s": 2.4, "isochoric_heat_capacity_MJ_per_m3_K": 2.07, "heat_carriers": {"median_free_path_nm": 43, "median_speed_km_per_s": 1.7, "median_lifetime_ps": 22, "percent_of_heat_capacity_that_carries_half_the_heat": 1.6}, "frequency_below_which_heat_is_carried_cm-1": {"50%": 35, "90%": 134}, "percent_of_heat_by_frequency_cm-1": {"0 to 50": 70, "50 to 100": 17, "100 to 150": 4, "150 to 200": 1, "200 to 250": 2, "250 to 300": 2, "over 300": 3}, "percent_of_heat_by_branch": {"1": 31, "2": 27, "3": 18, "4": 2, "5": 3, "6": 2, "7 to 24": 17}, "modes_that_carry_the_most_heat": [{"branch": 3, "at": "q = (1/9, 1/17, 0)", "equivalent_wavevectors": 4, "frequency_cm-1": 26, "speed_km_per_s": 3.2, "lifetime_ps": 61, "percent_of_heat": 1.8}, {"branch": 1, "at": "q = (0, 1/17, 1/9)", "equivalent_wavevectors": 4, "frequency_cm-1": 11, "speed_km_per_s": 2.2, "lifetime_ps": 120, "percent_of_heat": 1.7}, {"branch": 3, "at": "q = (1/9, 0, 0)", "equivalent_wavevectors": 2, "frequency_cm-1": 23, "speed_km_per_s": 3.6, "lifetime_ps": 71, "percent_of_heat": 1.6}, {"branch": 2, "at": "q = (1/9, 1/17, −1/9)", "equivalent_wavevectors": 4, "frequency_cm-1": 15, "speed_km_per_s": 2.4, "lifetime_ps": 88, "percent_of_heat": 1.4}, {"branch": 1, "at": "q = (0, 0, 1/9)", "equivalent_wavevectors": 2, "frequency_cm-1": 9, "speed_km_per_s": 2.2, "lifetime_ps": 170, "percent_of_heat": 1.4}, {"branch": 1, "at": "q = (1/9, 0, 0)", "equivalent_wavevectors": 2, "frequency_cm-1": 6, "speed_km_per_s": 1.1, "lifetime_ps": 530, "percent_of_heat": 1.1}, {"branch": 3, "at": "q = (1/9, 1/17, −1/9)", "equivalent_wavevectors": 4, "frequency_cm-1": 28, "speed_km_per_s": 3.1, "lifetime_ps": 38, "percent_of_heat": 1.0}, {"branch": 2, "at": "q = (0, 0, 1/9)", "equivalent_wavevectors": 2, "frequency_cm-1": 10, "speed_km_per_s": 1.7, "lifetime_ps": 200, "percent_of_heat": 1.0}], "heat_capacity_weighted_anharmonic_linewidth_percent_of_frequency": 2.8, "cubic_forces_at_classical_thermal_displacements_percent_of_harmonic": 17, "four_phonon_percent_of_heat_carrying_phonons_scattering": 10, "tunnelling_percent_of_conductivity": 4}, "ground_state": {"method": "r²SCAN+rVV10", "program": "dft", "energy_above_hull_meV_per_atom": 70, "magnetic_order": "none"}, "notes_on_the_results": {"notes": ["The direction of the lowest principal value lies along the normal to a and b.", "The conductivity would be 11% higher without four-phonon scattering, and 1% lower in the relaxation-time approximation.", "Our own correction for the longest sound waves, which phono3py's mesh samples poorly, gives 9% of the conductivity.", "The grains' walls are taken to scatter every phonon. The conductivity in grains includes 0.18 W/(m K) of tunnelling, which was calculated again with the walls' scattering added to the modes' widths. The values by axis within one grain include tunnelling.", "Tunnelling isn't calculated again for the mean values without four-phonon scattering and with one isotope of each element, but is held at 0.18 W/(m K).", "By the fitted force constants, the lowest optical mode at Γ is 63 cm⁻¹, moving the atoms mostly along b, with 50% of its kinetic energy on Au and 49% on Bi; and the lowest mode of the waves that double the cell, at q = (1/2, 0, 0), is 23 cm⁻¹, moving the atoms mostly along b, with 90% of its kinetic energy on Bi and 10% on O. Under 40 cm⁻¹ the fit can be off by tens of cm⁻¹, and can hide a weak instability. A mode can be low because its atoms are heavy, so these shares needn't show which atom is held most loosely.", "A separate calculation of its harmonic spectrum, by frozen waves, found no imaginary mode at its own wavevectors.", "The remaining notes are on the crystal's structure and ground state.", "Learned potentials relaxed some other structures of this formula and put them higher, and DFT didn't calculate them, so one may still be lower."]}, "run_times": {"this_property": ["Drawing of randomly displaced supercells: 2 s on 4 vCPUs (AMD EPYC).", "r²SCAN+rVV10 single point, 138 runs: from 6 s (24 atoms, 20 k-points) to 21 s (40 atoms, 32 k-points) on 16 vCPUs (AMD EPYC), summing to 26 min.", "r²SCAN+rVV10 single point, 44 runs (24 atoms): from 16 s (15 k-points) to 25 s (18 k-points) on 4 vCPUs (AMD EPYC), summing to 15 min.", "r²SCAN DFPT permittivity and Born charges with their ground state (8 atoms, 120 k-points, further k-points of its own for the field's response): 29 s on 16 vCPUs (AMD EPYC).", "phono3py and FourPhonon, phonon Boltzmann transport with three-phonon scattering and randomly sampled four-phonon processes, after a fit of force constants to given forces (8 atoms, 1,377 three-phonon q-points): 8.5 min on 16 vCPUs (AMD EPYC).", "Together these used 10 vCPU-hours."]}}